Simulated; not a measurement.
{"formula": "K2CoF5", "space_group": "Pmmm", "property": "orbital make-up of the electronic states", "method": {"name": "r²SCAN+U (U = 2.3 eV on Co), with Löwdin's projections of the states", "program": "our DFT code", "known_error": "In our tests on eleven compounds of Cr to Ni, VASP's U, which acts on other orbitals than our DFT code's, gave the d states 1 to 9 points more of the valence edge, in one made the lowest empty state another band's, and moved the d states' centre up by up to 0.4 eV and the anion's p down by up to 0.6 in the five where those were compared, while another choice of orbitals often changes a share by 10 to 60% of itself."}, "notes": ["Our DFT code projects the states on free atoms' orbitals, made orthogonal by Löwdin's method, and our own script averages over energy, so counts and shares are approximate.", "A shell's centre is the mean energy of the middle 80% of its filled states, over all its element's atoms, and its marks are the means around their 10% and 90% points. Its count includes its share of the bonds, so a formally empty shell has one too.", "What a shell has below the lowest energy that is counted, as in the 2s bands of N, O and F, is left out, so its count can be short.", "Energies are from the valence-band top, and states are counted down to −12 eV, or −17 for K 3p. A shell may have gaps between its marks, so its centre is a mean and needn't be a level. Weight in a distant band can pull a mark far out, and the centre too.", "The U lowers the filled states of the shell that it acts on and raises the empty ones, so these figures depend on its size.", "The shares of the highest filled and the lowest empty state are means over any states that are degenerate with them. Those within 0.3 eV can differ, since a flatter band nearby can outweigh that state.", "The rest of the states lies in shells that aren't named, such as most elements' outer s, or in no orbital, as between the atoms. Most metals' empty p shells aren't projected on, so their neighbours' counts and shares take in part of that weight.", "The remaining notes are on the crystal's structure and ground state.", "In our tests on five chlorides and bromides, the gap in r²SCAN with a U was up to 1.5 eV too narrow. We have tested no fluoride, whose gap may be several eV too narrow.", "r²SCAN+U can choose the wrong magnetic order, or give one to a crystal that really has none.", "With a U, an order of the d orbitals can distort a crystal far more than it really does."], "caution": "The crystal's structure or ground state is in some doubt; see the notes after the results.", "structure": {"cell": {"a": 3.887, "b": 5.837, "c": 5.928}, "sites": [["K", "1a", 0, 0, 0], ["K", "1g", 0, 0.5, 0.5], ["Co", "1d", 0.5, 0, 0.5], ["F", "1c", 0, 0, 0.5], ["F", "4v", 0.5, 0.2252, 0.2717]], "relaxed_in": "r²SCAN+U (U = 2.3 eV on Co)", "starting_structure": "a calculated one, made by putting other elements into a structure from the Materials Project or the Crystallography Open Database and relaxing it with the learned potential PET-OMat"}, "values": {"filled_shells": {"K 3p": {"electrons_per_atom": 6.0, "centre_eV": -10.47, "lower_mark_eV": -10.6, "upper_mark_eV": -10.4}, "Co 3d": {"electrons_per_atom": 6.6, "centre_eV": -4.4, "lower_mark_eV": -6.5, "upper_mark_eV": -0.6}, "F 2p": {"electrons_per_atom": 5.7, "centre_eV": -2.15, "lower_mark_eV": -4.4, "upper_mark_eV": -1.0}}, "shares_within_0.3_eV_of_the_valence_band_top_percent": {"F 2p": 64, "Co 3d": 34, "the rest": 1}, "shares_within_0.3_eV_of_the_conduction_band_bottom_percent": {"Co 3d": 86, "F 2p": 13, "the rest": 1}, "shares_of_the_highest_filled_state_percent": {"F 2p": 75, "Co 3d": 24, "the rest": 1}, "shares_of_the_lowest_empty_state_percent": {"Co 3d": 83, "F 2p": 15, "the rest": 1}}, "ground_state": {"method": "r²SCAN+U", "program": "our DFT code", "energy_above_hull_meV_per_atom": 27, "magnetic_order": "antiferromagnetic"}, "notes_on_the_results": {"notes": ["The highest energy at which K 3p holds most of the states is −10.28 eV, and the next band begins 3.35 eV above that.", "The remaining notes are on the crystal's structure and ground state.", "The crystal's structure is within 0.1 Å of space group P4/mmm.", "The crystal's relaxation began in space group P4/mmm with 8 atoms in the primitive cell, and didn't keep that symmetry.", "The crystal lies 27 meV per atom above another structure of this formula, one built by analogy with a form of K₂FeF₅, in space group C2/m.", "The electrons with a U may settle in several states, and this is the lowest that a search found in this cell."]}, "run_times": {"this_property": ["Our DFT code, r²SCAN+U single point with density of states (16 atoms, 5×5×5 k-mesh, 10×10×10 k-mesh for the density of states, spin-polarised): 40 s on 16 vCPUs (Intel Xeon)."]}}